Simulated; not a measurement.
{"material": "amorphous Hf₀.₅Sc₀.₅O₁.₅N₀.₁₇ on 4H-SiC", "family": "amorphous insulators on GaN and silicon carbide", "design": {"channel": "4H-SiC", "host": "Sc", "guest": "Hf", "share": 0.5, "nitrogen": 0.1}, "what": "one cell of amorphous Hf₀.₅Sc₀.₅O₁.₅N₀.₁₇", "formula": "Hf19Sc19N7O56", "method": "Quenched from the melt with the learned potential PET-MAD, which also gave the vibrations, and relaxed with its cell in r²SCAN (our DFT code). The gap with vibrations is from one snapshot, so its difference from the gap at rest is noisy. A gap is at Γ. It passes over one filled level for every 20 anions, and up to as many empty ones that are spread over fewer than ten atoms. The optical permittivity is from r²SCAN in VASP.", "check_against_measurements": {"summary": "Barriers for holes were compared with 18 photoemission values from three groups, mostly of simple oxides on GaN. A change of insulator within one group's values was 0.63 eV off, against 1.03 eV for predicting no change, but among the metal oxides alone it was hardly better than predicting no change. Barriers for electrons failed the same check (1.6 eV off, no better than no change), and oxynitrides, the interface's own dipole and the other properties are unchecked.", "properties": {"barrier for holes": {"bar": "missed, with an error in a change of 0.63 eV, where 0.5 was allowed and predicting no change gives 1.03", "least_change_taken_as_resolved": "0.65 eV"}}, "failed": {"barrier for electrons": "an error in a change of 1.63 eV, against a bar of 0.50 and 1.60 for predicting no change"}}, "known_limit": "Against 12 measured cases on GaN and SiC, ten of this method's conduction edges were within about 0.8 eV, as often high as low. MgO's was about 3 eV too low, and that of an oxide of Al and Ti 1.5 eV too high. So a change in the barrier for electrons between insulators was no better than predicting none.", "caveats": ["By our own rule, a cell is partly crystallised if its cations' strongest Bragg peak is over half a perfect crystal's. Glassy ones have 0.15 to 0.4 of it, and some lie between.", "The hybrid's gaps of these glasses can miss those of real films by about 2 eV either way. Silica's is 9.9 eV against a measured 8.9 (Afanas'ev and Stesmans, 2000), and MgO's barriers on GaN are 2.3 eV for holes and 0.1 for electrons, against a measured 1.2 and 2.8 (Supardan and colleagues, 2019)."], "quench_ps": 13.8, "partly_crystallised": false, "density_g_cm3": 6.342, "optical_permittivity_zz": 4.212, "gap_ev": {"r2scan": 3.85, "hse06": 4.855, "dielectric_dependent_pbe0": 5.5, "dielectric_dependent_pbe0_with_vibrations": 5.424}, "cations": {"Hf": {"anions_around": 6.158, "median_bond_angstrom": 2.106}, "Sc": {"anions_around": 5.632, "median_bond_angstrom": 2.108}}, "largest_force_left_ev_angstrom": 0.052, "structure_from_learned_potential": {"lattice_angstrom": [[11.091, 0.0, 0.0], [0.0, 11.091, 0.0], [0.0, 0.0, 11.091]], "sites_fractional": [["Hf", 0.9972, 0.0606, 0.8243], ["Sc", 0.129, 0.794, 0.8444], ["Sc", 0.6651, 0.6004, 0.3753], ["O", 0.389, 0.4633, 0.3075], ["Sc", 0.3361, 0.9987, 0.2941], ["O", 0.7226, 0.158, 0.4347], ["O", 0.5406, 0.3163, 0.4519], ["Hf", 0.045, 0.3024, 0.9856], ["O", 0.7534, 0.9652, 0.6204], ["O", 0.834, 0.6537, 0.3917], ["O", 0.2929, 0.7647, 0.9121], ["Hf", 0.9068, 0.8624, 0.6357], ["O", 0.0263, 0.5195, 0.4881], ["O", 0.2215, 0.6027, 0.1873], ["N", 0.6328, 0.2193, 0.6941], ["Hf", 0.3469, 0.879, 0.5681], ["O", 0.3728, 0.1661, 0.3338], ["Sc", 0.9659, 0.3423, 0.7025], ["Hf", 0.2554, 0.3895, 0.7325], ["Hf", 0.8662, 0.5829, 0.5598], ["Sc", 0.3766, 0.8327, 0.0512], ["Sc", 0.8917, 0.5598, 0.8946], ["O", 0.1573, 0.154, 0.8014], ["O", 0.3207, 0.0198, 0.6853], ["O", 0.023, 0.021, 0.6369], ["O", 0.4914, 0.7916, 0.659], ["O", 0.9652, 0.8603, 0.4589], ["Sc", 0.3621, 0.6521, 0.3106], ["Hf", 0.4829, 0.4599, 0.9112], ["O", 0.2789, 0.733, 0.4542], ["Sc", 0.2437, 0.4166, 0.1727], ["Sc", 0.3629, 0.6613, 0.7624], ["Hf", 0.5759, 0.8316, 0.2522], ["O", 0.429, 0.1148, 0.9032], ["O", 0.2509, 0.5349, 0.6348], ["N", 0.6984, 0.4921, 0.5342], ["Hf", 0.6195, 0.8631, 0.5321], ["Hf", 0.0315, 0.3461, 0.4217], ["O", 0.4272, 0.3269, 0.7958], ["Hf", 0.6534, 0.6621, 0.0378], ["O", 0.8803, 0.3084, 0.5417], ["N", 0.0054, 0.7956, 0.1601], ["Hf", 0.031, 0.968, 0.1198], ["O", 0.9236, 0.0022, 0.261], ["O", 0.6471, 0.4378, 0.8002], ["O", 0.7286, 0.7511, 0.1845], ["O", 0.2236, 0.9878, 0.4699], ["Sc", 0.7472, 0.3344, 0.4129], ["Sc", 0.5575, 0.1319, 0.3676], ["O", 0.4871, 0.5445, 0.676], ["O", 0.8677, 0.3692, 0.9641], ["N", 0.6368, 0.4728, 0.0427], ["O", 0.1573, 0.0026, 0.2399], ["O", 0.7557, 0.7316, 0.6225], ["Sc", 0.4541, 0.1544, 0.7251], ["O", 0.879, 0.497, 0.7263], ["O", 0.5507, 0.8222, 0.0566], ["Sc", 0.8154, 0.4246, 0.1399], ["Hf", 0.5667, 0.389, 0.6241], ["O", 0.5656, 0.2452, 0.201], ["O", 0.5212, 0.6412, 0.8905], ["O", 0.9935, 0.7019, 0.6448], ["O", 0.5311, 0.6269, 0.2095], ["N", 0.3373, 0.2557, 0.6026], ["O", 0.3139, 0.5156, 0.8601], ["O", 0.1373, 0.956, 0.9486], ["O", 0.0933, 0.3876, 0.8373], ["Sc", 0.5317, 0.1169, 0.0761], ["O", 0.2257, 0.7739, 0.686], ["Hf", 0.7273, 0.2756, 0.8564], ["Hf", 0.5323, 0.4239, 0.1896], ["O", 0.7549, 0.6722, 0.8848], ["Hf", 0.0529, 0.0032, 0.3932], ["N", 0.8784, 0.1938, 0.7763], ["Hf", 0.1928, 0.1338, 0.6051], ["O", 0.187, 0.3545, 0.3338], ["O", 0.3812, 0.8204, 0.2366], ["O", 0.3981, 0.4041, 0.0662], ["Sc", 0.353, 0.3155, 0.4224], ["O", 0.0509, 0.6508, 0.9288], ["O", 0.9526, 0.885, 0.8137], ["Sc", 0.15, 0.653, 0.5555], ["O", 0.1163, 0.3146, 0.612], ["O", 0.8749, 0.5803, 0.0874], ["O", 0.9004, 0.3476, 0.2968], ["O", 0.0663, 0.4326, 0.1069], ["Sc", 0.6385, 0.6325, 0.7393], ["O", 0.6939, 0.4499, 0.2793], ["O", 0.5441, 0.0103, 0.2262], ["Hf", 0.2624, 0.0988, 0.9562], ["O", 0.9861, 0.123, 0.005], ["O", 0.6654, 0.1678, 0.9752], ["Hf", 0.0559, 0.6322, 0.1069], ["O", 0.3476, 0.0114, 0.0922], ["O", 0.7095, 0.8846, 0.3739], ["N", 0.4825, 0.9697, 0.4707], ["Sc", 0.7782, 0.146, 0.6074], ["O", 0.0711, 0.1671, 0.45], ["O", 0.21, 0.244, 0.0456], ["Sc", 0.8627, 0.8126, 0.2975], ["O", 0.5427, 0.7276, 0.4146]]}, "structure_after_r2scan": {"lattice_angstrom": [[11.136, -0.171, -0.097], [-0.171, 11.219, 0.033], [-0.097, 0.033, 10.984]], "sites_fractional": [["Hf", 0.999, 0.0642, 0.8183], ["Sc", 0.13, 0.7935, 0.8424], ["Sc", 0.6623, 0.5998, 0.3842], ["O", 0.393, 0.4661, 0.3096], ["Sc", 0.3322, 0.9941, 0.296], ["O", 0.719, 0.1596, 0.4348], ["O", 0.5416, 0.3164, 0.4493], ["Hf", 0.0425, 0.3045, 0.9918], ["O", 0.7508, 0.9637, 0.6213], ["O", 0.8332, 0.6503, 0.393], ["O", 0.2914, 0.7566, 0.9117], ["Hf", 0.9022, 0.8623, 0.6334], ["O", 0.0241, 0.5162, 0.4944], ["O", 0.2296, 0.6049, 0.1847], ["N", 0.6315, 0.2187, 0.6922], ["Hf", 0.3439, 0.8786, 0.567], ["O", 0.3717, 0.1621, 0.3332], ["Sc", 0.9685, 0.3435, 0.7022], ["Hf", 0.2575, 0.389, 0.7297], ["Hf", 0.8694, 0.5836, 0.5639], ["Sc", 0.369, 0.8393, 0.0504], ["Sc", 0.8855, 0.5618, 0.9009], ["O", 0.1661, 0.1437, 0.7981], ["O", 0.3262, 0.0222, 0.6775], ["O", 0.0167, 0.0281, 0.6306], ["O", 0.4863, 0.7924, 0.6563], ["O", 0.9621, 0.8632, 0.4585], ["Sc", 0.3673, 0.6542, 0.3129], ["Hf", 0.4846, 0.4586, 0.911], ["O", 0.2764, 0.7331, 0.4517], ["Sc", 0.246, 0.4209, 0.172], ["Sc", 0.3633, 0.6594, 0.7627], ["Hf", 0.5784, 0.8347, 0.2486], ["O", 0.4173, 0.1221, 0.9098], ["O", 0.247, 0.5371, 0.6367], ["N", 0.6987, 0.4913, 0.5417], ["Hf", 0.6144, 0.8619, 0.5323], ["Hf", 0.0326, 0.3452, 0.4226], ["O", 0.4302, 0.3279, 0.7938], ["Hf", 0.6451, 0.6677, 0.0359], ["O", 0.881, 0.305, 0.5419], ["N", 0.0124, 0.7883, 0.1701], ["Hf", 0.0299, 0.9565, 0.1161], ["O", 0.9216, 0.9947, 0.2523], ["O", 0.6483, 0.4372, 0.801], ["O", 0.73, 0.765, 0.1725], ["O", 0.2185, 0.9848, 0.4687], ["Sc", 0.7461, 0.3357, 0.4159], ["Sc", 0.5555, 0.1319, 0.3647], ["O", 0.4849, 0.54, 0.6741], ["O", 0.8671, 0.3697, 0.9693], ["N", 0.6371, 0.4783, 0.0446], ["O", 0.1552, 0.0015, 0.2362], ["O", 0.755, 0.7298, 0.6211], ["Sc", 0.4509, 0.1558, 0.7315], ["O", 0.8845, 0.4953, 0.7313], ["O", 0.5409, 0.8223, 0.0517], ["Sc", 0.8111, 0.4279, 0.1436], ["Hf", 0.5617, 0.3851, 0.6248], ["O", 0.5645, 0.2494, 0.2011], ["O", 0.5215, 0.6391, 0.8856], ["O", 0.9934, 0.7066, 0.6437], ["O", 0.5343, 0.6296, 0.2057], ["N", 0.3384, 0.258, 0.6001], ["O", 0.3165, 0.5111, 0.8598], ["O", 0.1468, 0.9478, 0.957], ["O", 0.0998, 0.3755, 0.84], ["Sc", 0.5294, 0.1213, 0.0771], ["O", 0.2268, 0.7741, 0.6847], ["Hf", 0.7292, 0.2769, 0.854], ["Hf", 0.5327, 0.4269, 0.192], ["O", 0.7534, 0.6716, 0.8851], ["Hf", 0.0495, 0.0053, 0.3887], ["N", 0.8791, 0.1946, 0.7782], ["Hf", 0.1942, 0.1322, 0.6022], ["O", 0.1879, 0.3608, 0.3367], ["O", 0.3829, 0.8217, 0.2355], ["O", 0.3992, 0.4056, 0.0666], ["Sc", 0.3543, 0.3125, 0.4178], ["O", 0.0478, 0.6534, 0.9282], ["O", 0.9567, 0.8888, 0.8115], ["Sc", 0.1489, 0.6541, 0.555], ["O", 0.1169, 0.3112, 0.6116], ["O", 0.882, 0.5789, 0.093], ["O", 0.8981, 0.349, 0.2975], ["O", 0.0705, 0.4368, 0.1084], ["Sc", 0.6411, 0.6245, 0.7356], ["O", 0.6939, 0.4547, 0.2849], ["O", 0.5569, 0.0122, 0.2216], ["Hf", 0.2539, 0.105, 0.9704], ["O", 0.0015, 0.1202, 0.001], ["O", 0.662, 0.1729, 0.9727], ["Hf", 0.0619, 0.6316, 0.1078], ["O", 0.3507, 0.0169, 0.0995], ["O", 0.7112, 0.8738, 0.3772], ["N", 0.4803, 0.9631, 0.4607], ["Sc", 0.7766, 0.1432, 0.6077], ["O", 0.0744, 0.1687, 0.4418], ["O", 0.2072, 0.2512, 0.0555], ["Sc", 0.8633, 0.8072, 0.2959], ["O", 0.5382, 0.724, 0.4128]]}, "run_times": ["r²SCAN and HSE06 on the channel's crystal in our DFT code (8 atoms): 8 s on 16 vCPUs (Intel Xeon).", "melt, quench and vibrations of the glass with PET-MAD, 6 runs (101 atoms): 1,598 to 2,360 s each on 4 vCPUs (AMD EPYC).", "r²SCAN relaxation of the glass in our DFT code, 6 runs (101 atoms): 128 to 354 s each on 16 vCPUs (AMD EPYC, Intel Xeon).", "levels of the glass in our DFT code, once with HSE06 and twice with dielectric-dependent PBE0, 6 runs (101 atoms): 364 to 923 s each on 16 vCPUs (AMD EPYC, Intel Xeon).", "melt and quench of the insulator on the channel with PET-MAD, 10 runs (275 atoms): 713 to 1,452 s each on 16 vCPUs (AMD EPYC, Intel Xeon).", "r²SCAN relaxation of the stack in our DFT code, 10 runs (371 atoms): 245 to 715 s each on 16 vCPUs (Intel Xeon)."]}